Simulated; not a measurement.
{"property": "XPS core-level shifts at a defect", "host": "silicon", "formula": "Si", "space_group": "Fd-3m", "defect": "Sn on a site of Si next to an interstitial F", "symbol": "Sn_Si–F_i(-1)", "charge": -1, "series": ["Core-level shifts of F in silicon", "Core-level shifts of Sn in silicon", "Core-level shifts of the host's atoms around a guest on a site of Si next to an interstitial F in silicon"], "method": "Every value is calculated by DFT, and not measured, in the plane-wave PAW program VASP 6.6.1. The cell has 216 sites, on a lattice from r²SCAN in our DFT code, with one mean-value k-point, a cutoff of 410 eV and the PAW files F, Si_GW and Sn_d. The start is the lowest state of this charge in an earlier search of many sites, shapes and spins, in r²SCAN and HSE06. Its relaxation is in the meta-GGA r²SCAN, as a closed shell. That state's bonds, charges and core levels are used to choose at most three atoms, within 5.5 Å of the defect. On that structure, r²SCAN, the screened hybrid HSE06 and the GGA PBEsol give each one's binding energy as the difference of two total energies (ΔSCF), without and with a whole core hole. Its electron leaves the cell, the valence electrons relax, and the atoms and the other core electrons are held. The hole has no spin, and there is no spin–orbit coupling. Such an energy holds a constant of the PAW file, so only its shift is given, from a reference in the same supercell. Our own code aligns each cell with the perfect one by its far atoms' core levels, and takes out the potential of a charged defect's images, as Kumagai and Oba's point charges (Phys. Rev. B 89, 195205) in the crystal's calculated static permittivity. The warm-ups start from neutral atoms' density, which in a charged cell draws a harmless warning from VASP's mixer (BRMIX).", "definitions": "A positive shift is to a higher binding energy. It's that between two peaks of one sample, with one Fermi level, in the limit of few defects. A defect that moves the Fermi level also moves all the peaks together, which isn't counted. A charged defect's own potential is counted, with no screening by free carriers or by a nearby defect of the other sign. The initial-state part is from the Kohn–Sham core level in the ground state, and the screening part is the rest, which is negative where the electrons screen the hole better than at the reference. The final state is the one that an SCF with a closed shell reached, and there are no satellites, widths or intensities. Few atoms lie beside a dilute defect, so a shift doesn't show that its peak could be seen. A small v is a vacancy.", "lab_check": "This method missed its lab check, whose mark was a mean miss of 25%. On 36 shifts of a host's atom with one or two known bonds changed, r²SCAN's mean miss was 0.63 eV, or 56% of the measured shifts' mean size (59% in HSE06 and 52% in PBEsol). Of the 34 that were measured at 0.3 eV or more, it gave 33 the right sign and 1 almost no shift, but it gave the smaller shift of Si–H in silicon the wrong sign. All are lines of O, C, Si, Ge or As, so no metal's line was checked, and none was measured at a lone defect in a bulk crystal. They are of the same bond at a surface, at an interface or in a film, where its strain, screening and charge differ. Our shift was too large in 13 of the 14 where our defect was charged (mostly O–H), and too small in 15 of the 22 where it was neutral. On 6 shifts between two forms of a guest, mostly in heavily doped or implanted samples, r²SCAN's mean miss was 2.55 eV (89%), with every sign right. Most of that miss is from two shifts in SiO₂ between forms of opposite charge, which it made about 2.5 times too large.", "known_error": "In our tests in r²SCAN, a cell about twice as large moved 35 shifts at 16 charged defects by a mean 0.02 eV (1.5% of their mean size) and at most 0.08, and 12 shifts at 6 neutral ones by a mean 0.04 eV (6%) and at most 0.15, at a deep defect in silicon. A cutoff of 600 eV with harder PAW files for the light elements moved 20 shifts by a mean 0.01 eV (0.7%). Like atoms' core levels in the perfect cells differ by up to 0.04 eV, and mostly by under 0.01, so a shift of under 0.1 eV means little. Searching 61 defects again, with three times the random moves, found a lower state at 7 of their 183 stable charges (4%).", "notes": ["With one k-point, atoms that should be alike beside a deep defect in silicon can differ in their places and shifts, and the most shifted of them is the one given. ", "In our tests on a few gas molecules, the frozen core of this PAW file for Si made Si 2p shifts about 10% larger than all-electron ΔSCF's in PySCF with bonds to F or Cl, and about 20% with bonds to O."], "lines": [{"line": "F 1s", "atom": "F1", "which": "the defect's own F", "neighbours_in_r²SCAN": "1 Si at 1.82 Å", "against": "the line of F_i(+1) in the same crystal", "shift_eV": {"r²SCAN": -4.31, "HSE06": -4.38, "PBEsol": -3.97}, "agreement_between_methods": "The three methods agree on the sign. They span 0.41 eV, or 10% of their mean size.", "parts_in_r²SCAN_eV": {"initial_state": -3.66, "screening": -0.65}, "alignment_and_images_included_in_r²SCAN_eV": -0.4, "reference_sites_in_r²SCAN": [{"neighbours": "2 Si at 1.75 Å"}]}, {"line": "Sn 3d", "atom": "Sn2", "which": "the defect's own Sn", "neighbours_in_r²SCAN": "4 Si at 2.55 to 2.61 Å", "against": "the line of Sn_Si(0) in the same crystal", "shift_eV": {"r²SCAN": -0.61, "HSE06": -0.62, "PBEsol": -0.56}, "agreement_between_methods": "The three methods agree on the sign. They span 0.06 eV, or 10% of their mean size.", "parts_in_r²SCAN_eV": {"initial_state": -0.58, "screening": -0.03}, "alignment_and_images_included_in_r²SCAN_eV": -0.19, "reference_sites_in_r²SCAN": [{"neighbours": "4 Si at 2.53 Å"}]}, {"line": "Si 2p", "atom": "Si3", "which": "the Si whose bonds the defect changes most, or one of several such, which is on or near a site of its own, 1.8 Å from the nearest part of the defect", "neighbours_in_r²SCAN": "1 F at 1.82 Å, 3 Si at 2.36 Å and 1 Sn at 2.61 Å", "against": "the line of Si in the perfect crystal", "agreement_between_methods": "The three methods agree that it's within 0.1 eV of zero. They span 0.00 eV.", "parts_in_r²SCAN_eV": {"initial_state": -0.09, "screening": 0.02}, "alignment_and_images_included_in_r²SCAN_eV": -0.16, "reference_sites_in_r²SCAN": [{"neighbours": "4 Si at 2.36 Å"}]}], "structure_in_r²SCAN": {"shape": "One F lies between the sites, with 1 Si at 1.82 Å. One Sn lies on a 4-fold site of Si, with 4 Si at 2.55 to 2.61 Å. Those two atoms are 4.43 Å apart.", "largest_force_eV_per_Å": 0.02, "triplet_above_the_closed_shell_at_this_structure_and_k_point_eV": 1.07, "nearest_and_most_shifted_atoms": {"columns": "atom, x, y and z (Å from the defect's middle), and initial-state shift (eV; F 1s, Si 2p and Sn 3d) from its own site in the perfect crystal, or for one of the defect's own atoms from its reference", "rows": ["F1 -1.279 -1.279 1.279 -3.66", "Sn2 1.279 1.279 -1.279 -0.58", "Si3 -0.226 -0.226 0.226 -0.09", "Si4 0.037 -2.752 2.752 -0.34", "Si5 -2.753 0.037 2.752 -0.34", "Si6 -2.752 -2.752 -0.037 -0.34", "Si7 -0.071 2.806 -2.806 -0.41", "Si8 2.805 2.806 0.071 -0.41", "Si9 2.805 -0.071 -2.806 -0.41", "Si10 1.448 -1.401 1.401 -0.55", "Si11 -1.401 1.448 1.401 -0.55", "Si12 -1.401 -1.401 -1.448 -0.55", "Si13 -1.353 -1.352 4.094 -0.32", "Si14 -1.353 -4.093 1.352 -0.32", "Si15 -4.094 -1.352 1.352 -0.32", "Si16 -1.380 1.386 -4.128 -0.25", "Si17 1.376 -4.106 4.106 -0.38", "Si18 -4.106 1.376 4.106 -0.38"]}, "references": {"F_i(+1)": "One F lies between the sites, with 2 Si at 1.75 Å. Of the host's other atoms, these have drawn apart: Si–Si from 2.36 to 3.50 Å.", "Sn_Si(0)": "One Sn lies on a 4-fold site of Si, with 4 Si at 2.53 Å."}, "primitive_cell_Å": ["0.0000 2.7221 -2.7221", "-2.7221 -2.7221 0.0000", "0.0000 2.7221 2.7221"], "supercell_matrix": [[-3, -6, -3], [-3, 0, 3], [-3, 0, -3]], "nearest_image_Å": 16.3}, "run_times": ["r²SCAN relaxation in VASP, with core levels and a triplet's single point, 3 runs (216 to 217 atoms): 789 to 1,640 s each on 16 vCPUs (AMD EPYC).", "r²SCAN relaxation of the perfect cell in VASP, with core levels and Bader charges (216 atoms): 645 s on 16 vCPUs (AMD EPYC).", "r²SCAN single point in VASP, and its Bader charges in critic2 (216 atoms): 600 s on 16 vCPUs (AMD EPYC).", "r²SCAN single points without a core hole and with each, in VASP, from a semilocal warm-up, 4 runs (216 to 217 atoms): 562 to 2,849 s each on 16 vCPUs (AMD EPYC, Intel Xeon).", "HSE06 single point without a core hole, in VASP, from a semilocal warm-up, 4 runs (216 to 217 atoms): 1,399 to 2,568 s each on 16 vCPUs (AMD EPYC, Intel Xeon).", "HSE06 single point with a core hole, in VASP, from a semilocal warm-up, 6 runs (216 to 217 atoms): 1,096 to 2,475 s each on 16 vCPUs (AMD EPYC).", "PBEsol single points without a core hole and with each, in VASP, from a semilocal warm-up, 4 runs (216 to 217 atoms): 415 to 1,351 s each on 16 vCPUs (AMD EPYC).", "PBEsol single point without a core hole, in VASP, from a semilocal warm-up (216 atoms): 205 s on 16 vCPUs (AMD EPYC)."]}